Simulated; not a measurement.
{"formula": "Ta3Mn", "space_group": "P4/mmm", "property": "Bader charges", "method": {"name": "r²SCAN, with Bader's analysis of the density", "program": "our DFT code", "known_error": "In our tests on over 100 crystals, our DFT code's and VASP's mean charges of an element differed by 0.01 e in the median, and by about 0.3 e at most, in perchlorates, where our DFT code's match a calculation with all the electrons."}, "notes": ["Sites are numbered by element in the order of the structure's list, and are given only where an element's atoms differ by 0.05 e or more.", "A Bader charge is not an oxidation state: in a salt it's usually smaller, and in an alloy it also counts how the atoms share the space.", "Our own script averages the atoms' charges, and gives any maximum of the density on a bond between two like atoms of a non-metal or metalloid to those atoms.", "Electrons between the atoms, as in an electride, count as an atom's unless the density has a maximum there.", "The values leave out spin–orbit coupling."], "structure": {"cell": {"a": 3.125, "c": 6.616}, "sites": [["Ta", "1a", 0, 0, 0], ["Ta", "2h", 0.5, 0.5, 0.273], ["Mn", "1b", 0, 0, 0.5]], "relaxed_in": "r²SCAN", "starting_structure": "a calculated one from the Alexandria database"}, "values": {"mean_charges_e": {"Ta": 0.23, "Mn": -0.68}, "charges_of_unlike_sites_e": {"Ta1": 0.01, "Ta2": 0.34}, "mean_basin_volumes_Å3": {"Ta": 16.8, "Mn": 14.3}}, "ground_state": {"method": "r²SCAN", "program": "our DFT code", "energy_above_hull_meV_per_atom": 51, "magnetic_order": "none"}, "run_times": {"this_property": ["Our DFT code, r²SCAN single point with Bader charges (4 atoms, 3,150 k-points): 27 s on 4 vCPUs (AMD EPYC)."]}}